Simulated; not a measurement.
{"film": "amorphous In–Ga–Zn oxide (In:Ga:Zn = 3:1:1)", "defect": "two H in an oxygen vacancy", "method": "Plane-wave PAW DFT in VASP 6.6.1, with the potentials In_d, Ga_d_GW, Zn, O and H, at 450 eV, in a periodic amorphous cell of about 72 metal atoms, made self-consistent at the one k-point (¼, ¼, ¼). Each run begins with a rough one in PBEsol, which in a charged cell gives a BRMIX warning, as it starts from neutral atoms. Every run is a single point at a structure that r²SCAN relaxed in our DFT code, in a cell that a learned potential had quenched. A defect's structure is a minimum from a search about one site. It needn't be the lowest there, nor its charge the stable one. The cell has one defect for about 100 O, and a uniform background cancels any charge. Its O are matched to the perfect film's by the least movement, which also names any vacant site, and a distance from the defect is from the nearest of that site and its H. r²SCAN and LAK are meta-GGAs, and HSE06 is a screened hybrid. A shift is a core electron's binding energy, as XPS sees it, less its element's mean in the perfect cell. An initial-state shift has no hole, and is that of the depth of r²SCAN's 1s level, for the metals too. A shift with the hole comes from the cost in total energy of taking an electron from one atom's O 1s, In 3d, Ga 2p or Zn 2p shell and out of the cell, while the valence electrons relax, without spin, and the atoms and the other core electrons are held. That cost less the 1s level's depth is set against its mean over eight O, or two atoms of that metal, drawn at random from the perfect cell, and the difference is added to the initial-state shift. A defect's cell is aligned with the perfect one on the levels of the half of the atoms that lie furthest from the defect. The atoms described are any hydroxyl's O, the nearest metal to any H on metal and, where electrons are trapped, the nearby metal or pair of metals whose spheres gain most s electrons in r²SCAN. Beside an H, those must also match the metals that hold the electrons in our DFT code. If that leaves no O or no metal, the most changed one is added, which is that within 4 Å whose 1s level the defect moves most, up or down. In, Ga and Zn count as bonded to O within 2.65, 2.35 and 2.5 Å, and to H within 2.45, 2.2 and 2.25, and H to O within 1.3.", "film's_making": "The film is modelled by 8 cubic, periodic and stoichiometric cells of 168 atoms, with no surface and no hydrogen of their own. A learned potential cooled each from a melt, at 10 K/ps from 1,900 to 700 K, at no pressure. r²SCAN relaxed the cells to zero pressure, though a cube keeps a shear stress of about 1 GPa, and aged them: it put a vacancy (neutral, and +2) or a proton at each O, or a hydride beside each metal atom, relaxed, undid that and relaxed again, and kept any form that was over 0.04 eV lower with no O–O or metal–metal bond. A wider search can still find lower ones. A sputtered or ALD film isn't made so, and its structure may differ.", "known_errors": "An initial-state shift can have the wrong sign beside a defect: in our first 450 or so defects, r²SCAN's hole added 0.4 to 1.0 eV at a hydroxyl, and took 0.3 to 1.0 eV from a metal with trapped electrons, 0.2 ± 0.1 from a hydride's metal and 0.1 ± 0.2 from an O beside a vacancy. Beside a charged defect that was alone, with no free carriers, the shifts would be roughly 0.2 eV higher for each positive charge and lower for each negative one, which can be 100% of them, and that isn't added. The few drawn atoms leave the zero of the shifts with a hole unsure by about 0.04 eV, or 8% of a shift of 0.5 eV. In five defects' cells, a cutoff of 600 eV or four k-points moved r²SCAN's shifts by at most 0.01 eV, or 2% of their mean size. Between gases, such shifts were within about 5% of those of PySCF with all electrons, though each metal had only two or three gases. No larger cell was tried, and no second code has repeated a film.", "lab_check": "Against hydroxyls' measured O 1s shifts in eight crystalline hydroxides and oxyhydroxides, r²SCAN's were 14% (0.16 eV) off on average, mostly too small, which passes our bar of 25%. LAK's and HSE06's were 12% off. In amorphous InGaZnO₄, ZnGa₂O₄ and ZnAl₂O₄, seven separations of O 1s from a metal's line, less the same in that metal's own oxide, were 92% (0.23 eV) off in r²SCAN, which misses that bar, though the sources themselves scatter by 0.1 to 0.3 eV. The shifts of metal–metal bonds in GaSe and InSe had the right sign and were 33% too small, but are too few for a test. No shift at a vacancy or a hydride was checked.", "series": "XPS shifts: pairs of H in oxygen vacancies in amorphous In–Ga–Zn oxide (In:Ga:Zn = 3:1:1)", "cell": {"name": "cell 3, site 136", "atoms_with_no_defect": "In42 Ga14 Zn14 O98", "side_Å": 13.0, "film's_density_g/cm³": 6.27}, "charge": "0", "hydrogen_is": "two H on metals", "metals_about_the_vacant_site_in_the_perfect_film": "In3Ga", "atoms_within_4_Å_of_the_defect_or_described_below,_by_their_numbers_in_this_cell,_xyz_in_Å": "the vacant site: 0.57 -1.38 -1.16; H 167: 0.00 0.00 0.00; H 168: 0.53 -1.93 -1.11; Ga 50: 1.32 -1.93 0.36; In 39: 0.11 1.23 -1.16; In 37: 0.02 -3.22 -2.44; O 78: 1.83 -0.39 1.39; O 74: -0.45 -2.04 1.35; Zn 56: 0.05 -0.40 2.46; O 124: 2.97 -1.83 -0.57; O 86: -2.48 -0.21 -0.46; In 10: 2.90 -1.01 -2.47; O 145: -0.99 1.15 2.24; O 140: 2.20 -3.01 -3.02; O 129: 2.27 0.93 -1.43; O 135: -1.93 -3.35 -1.26; O 73: -1.16 -1.70 -3.50; O 90: 0.25 -4.88 -1.21; O 77: -0.48 2.97 -0.01; O 127: 1.73 -3.53 1.26; In 21: -2.34 -2.07 0.36; O 148: -0.91 0.98 -2.94; In 6: -2.86 0.87 1.32; Zn 61: 3.18 0.69 0.29; O 159: 1.80 -0.12 -3.94; In 12: -2.61 -0.30 -2.61; In 11: 0.03 2.94 2.20; In 25: -0.10 -0.33 -4.70", "atoms": [{"line": "O 1s of atom 86", "is": "the most changed O within 4 Å", "neighbours_(and_how_many_O_each_metal_has)": "In at 2.04 Å (5 O), In at 2.11 Å (5 O), In at 2.15 Å (6 O)", "from_the_defect_Å": 2.53, "in_the_perfect_film": "In at 2.12 Å (5 O), In at 2.19 Å (5 O), In at 2.20 Å (5 O), In at 2.29 Å (6 O)", "moved_from_there_Å": 0.5, "initial-state_shift_in_r²SCAN_eV": -0.43, "of_which_the_change_from_the_perfect_film_eV": -0.82, "shift_with_the_hole_eV": {"r²SCAN": -0.5, "LAK": -0.51, "HSE06": -0.52}}, {"line": "In 3d of atom 39", "is": "the nearest metal to an H on metal", "neighbours": "O at 2.06, 2.16 and 2.20 Å; H at 1.70 Å; nearest metal Zn at 3.02 Å", "from_the_defect_Å": 1.7, "in_the_perfect_film": "O at 2.09, 2.15, 2.17, 2.20 and 2.30 Å; nearest metal In at 3.20 Å", "moved_from_there_Å": 0.5, "initial-state_shift_in_r²SCAN_eV": 0.11, "of_which_the_change_from_the_perfect_film_eV": -0.4, "shift_with_the_hole_eV": {"r²SCAN": -0.07, "LAK": -0.1, "HSE06": -0.1}}, {"line": "Ga 2p of atom 50", "is": "the nearest metal to an H on metal", "neighbours": "O at 1.88, 1.90, 1.93 and 2.03 Å; H at 1.66 Å; nearest metal Zn at 2.89 Å", "from_the_defect_Å": 1.66, "in_the_perfect_film": "O at 1.85, 1.87, 1.89, 2.05 and 2.06 Å; nearest metal Zn at 2.90 Å", "moved_from_there_Å": 0.19, "initial-state_shift_in_r²SCAN_eV": 0.06, "of_which_the_change_from_the_perfect_film_eV": -0.01, "shift_with_the_hole_eV": {"r²SCAN": -0.15, "LAK": -0.15, "HSE06": -0.16}}], "other_atoms_within_4_Å": {"columns": "the atom (and its neighbours), its distance from the defect in Å, its initial-state shift in r²SCAN, and the change in that from the perfect film, in eV", "rows": ["In 37 (5 O and 1 H, was 6 O) 1.92 -0.22 0.06", "O 78 (InGaZn2) 2.34 -0.14 -0.13", "O 74 (In2GaZn) 2.49 0.21 0.03", "Zn 56 (4 O) 2.50 0.00 -0.12", "O 124 (InGa2) 2.50 -0.34 -0.56", "In 10 (5 O) 2.69 0.33 0.08", "O 145 (In2Zn) 2.70 -0.31 -0.13", "O 140 (In2Ga) 2.76 -0.35 -0.27", "O 129 (In3Zn) 2.84 0.05 -0.15", "O 135 (In4) 2.85 -0.24 -0.21", "O 73 (In3Zn) 2.93 0.04 0.02", "O 90 (In3) 2.97 -0.56 -0.12", "O 77 (In3Zn) 3.01 0.04 -0.21", "O 127 (InGa2) 3.10 0.04 -0.16", "In 21 (5 O) 3.15 -0.19 -0.34", "O 148 (In3Zn) 3.23 -0.25 0.06", "In 6 (5 O) 3.26 -0.22 -0.22", "Zn 61 (4 O) 3.27 -0.04 0.08", "O 159 (In3, was In4) 3.29 -0.37 -0.35", "In 12 (6 O) 3.66 -0.26 -0.23", "In 11 (5 O) 3.67 0.22 0.10", "In 25 (5 O, was 6 O) 3.75 -0.05 -0.27"]}, "initial-state_shifts_in_r²SCAN_of_the_cell's_97_O": {"mean_change_from_the_perfect_film_of_the_14_within_4_Å_eV": -0.21, "greatest_eV": {"here": 0.95, "at_the_same_sites_in_the_perfect_film": 0.93}, "number_over_+0.8_eV": {"here": 2, "at_the_same_sites_in_the_perfect_film": 3}}, "mean_seconds_for_one_hole_on_16_vCPUs,_with_the_last_two_starting_from_r²SCAN's_orbitals": {"the start in PBEsol": 281, "r²SCAN": 497, "LAK": 637, "HSE06": 2988}, "run_times": ["r²SCAN ground state, with core levels and field gradients, in VASP, 2 runs (168 to 169 atoms): 436 to 531 s each on 16 vCPUs (AMD EPYC, Intel Xeon).", "single points with a core hole in r²SCAN, then LAK, then HSE06, in VASP, 3 runs (169 atoms): 3,756 to 4,954 s each on 16 vCPUs (AMD EPYC).", "LAK ground state, with core levels and field gradients, in VASP (169 atoms): 3,115 s on 16 vCPUs (AMD EPYC).", "HSE06 ground state, with core levels and field gradients, in VASP (169 atoms): 2,771 s on 16 vCPUs (Intel Xeon)."]}